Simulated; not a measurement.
{"formula": "La2Ni4AgGe3", "space_group": "P-4m2", "property": "electric field gradients and quadrupole couplings", "method": {"name": "r²SCAN", "program": "our DFT code", "known_error": "In our tests on 74 crystals, 83 quadrupole couplings of various elements lay typically 10% from the measured ones, and within 25% four times in five, though small ones can be far off."}, "notes": ["The gradients are for atoms at rest. Vzz is the tensor's principal value of largest size. A coupling is the size of eQVzz/h, for the isotope's tabulated quadrupole moment Q (Stone, IAEA, INDC(NDS)-0833, 2021). A site's number counts its element's sites in the structure's order."], "caution": "Some of these results are doubtful; see the notes after them.", "values": {"sites": {"La": {"Vzz_1e21_V_per_m2": -4.18, "asymmetry": 0.52, "Vzz_axis": "at right angles to c", "isotope": "139La", "quadrupole_coupling_size_MHz": 20.8, "highest_NQR_line_MHz": 4.34}, "Ni1": {"Vzz_1e21_V_per_m2": 0.4, "asymmetry": 0.0, "isotope": "61Ni", "quadrupole_coupling_size_MHz": 1.56, "highest_NQR_line_MHz": 0.778}, "Ni2": {"Vzz_1e21_V_per_m2": 1.59, "asymmetry": 0.0, "isotope": "61Ni", "quadrupole_coupling_size_MHz": 6.23, "highest_NQR_line_MHz": 3.12}, "Ni3": {"Vzz_1e21_V_per_m2": 1.56, "asymmetry": 0.13, "isotope": "61Ni", "quadrupole_coupling_size_MHz": 6.11, "highest_NQR_line_MHz": 3.06}, "Ag": {"Vzz_1e21_V_per_m2": 7.93, "asymmetry": 0.0}, "Ge1": {"Vzz_1e21_V_per_m2": -4.1, "asymmetry": 0.0, "isotope": "73Ge", "quadrupole_coupling_size_MHz": 19.4, "highest_NQR_line_MHz": 3.24}, "Ge2": {"Vzz_1e21_V_per_m2": 0.9, "asymmetry": 0.79, "isotope": "73Ge", "quadrupole_coupling_size_MHz": 4.27, "highest_NQR_line_MHz": 0.675}}}, "structure": {"cell": {"a": 4.242, "c": 9.697}, "sites": [["La", "2g", 0, 0.5, 0.2456], ["Ni", "1a", 0, 0, 0], ["Ni", "1b", 0.5, 0.5, 0], ["Ni", "2g", 0, 0.5, 0.6373], ["Ag", "1c", 0.5, 0.5, 0.5], ["Ge", "1d", 0, 0, 0.5], ["Ge", "2g", 0, 0.5, 0.8803]], "relaxed_in": "r²SCAN", "starting_structure": "a calculated one from the Alexandria database"}, "ground_state": {"method": "r²SCAN", "program": "our DFT code", "energy_above_hull_meV_per_atom": 39, "magnetic_order": "none"}, "notes_on_the_results": {"notes": ["The gradient at Ni1, Ni2 and Ni3 is less sure than the known error says. In our repeats of gradients over 0.3 × 10²¹ V/m² that passed our other checks, our DFT code's and VASP's sizes differed by over a quarter at 17 of 48 sites of Ni and 12 of 44 of Ir, against 4% of all others.", "At Ni1, Ni2, Ni3, Ag, Ge1 and Ge2, a coarser mesh of k-points may change the gradient by up to a quarter, or by 0.04 × 10²¹ V/m² where it is small."]}, "run_times": {"this_property": ["Our DFT code, r²SCAN single point with electric field gradients, 2 runs (10 atoms): 26 s (1,152 k-points) and 49 s (2,352 k-points) on 16 vCPUs (AMD EPYC)."]}}